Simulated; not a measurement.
{"formula": "YSc3O6", "space_group": "P2_1/m", "property": "pair of antisites", "of": {"defect": "Sc and Y on each other's sites", "charge": 0}, "method": {"name": "r²SCAN supercell, relaxed in a fixed cell", "program": "dft", "known_error": "It wasn't checked against measurement; in our tests larger cells changed it by up to 0.52 eV, and may change it by more where the two atoms aren't neighbours or leave their sites."}, "notes": ["Two nearby atoms of unlike elements, from among Sc and Y, were exchanged in a supercell of 80 atoms that repeats every 10.2 Å, and all atoms were relaxed in the fixed cell.", "Only the neutral defect was calculated, though in a crystal with a gap a charged one may cost less.", "An element's sites are numbered in the order in which the structure lists them.", "The remaining notes are on the crystal's structure and ground state.", "The gap in r²SCAN is typically 20 to 30% too narrow, by our tests."], "structure": {"cell": {"a": 8.65, "b": 3.183, "c": 8.791, "beta": 108.04}, "sites": [["Y", "2e", 0.0567, 0.25, 0.1948], ["Sc", "2e", 0.1676, 0.25, 0.5907], ["Sc", "2e", 0.4519, 0.25, 0.3308], ["Sc", "2e", 0.677, 0.25, 0.0091], ["O", "2e", 0.1179, 0.25, 0.9559], ["O", "2e", 0.3975, 0.25, 0.5584], ["O", "2e", 0.465, 0.25, 0.102], ["O", "2e", 0.7219, 0.25, 0.7703], ["O", "2e", 0.7949, 0.25, 0.2573], ["O", "2e", 0.9243, 0.25, 0.5924]], "relaxed_in": "r²SCAN", "starting_structure": "a calculated one from the Alexandria database"}, "values": {"energy_to_exchange_two_nearby_atoms_eV": 0.78}, "ground_state": {"method": "r²SCAN", "program": "dft", "energy_above_hull_meV_per_atom": 42, "magnetic_order": "none"}, "notes_on_the_results": {"notes": ["The cheapest pair is Sc3–Y (3.18 Å), whose exchange takes 0.78 eV.", "The mean distance to the atoms that were nearest to each site goes from 2.14 to 2.24 Å with Y on Sc3's site (5 O, which end at 2.16 to 2.34 Å) and from 2.39 to 2.36 Å with Sc on Y's site (8 O, which end at 2.12 to 2.74 Å). Those atoms are each site's nearest before the swap, and needn't be so afterwards.", "The crystal's gap in r²SCAN is 3.19 eV, and the swap leaves no level deep in it, and no free electrons or holes.", "A learned potential (PET-OMat) gave DFT its first guesses, and found no other low minimum by pushing the atoms around this pair, leaving aside any in which it goes back. Also relaxed: Sc2–Y (3.25 Å), 0.15 eV higher; Sc1–Y (3.31 Å), 0.36 eV higher; Sc1–Y (3.48 Å), 0.40 eV higher."]}, "run_times": {"this_property": ["The learned potential PET-OMat, relaxations of a supercell with an antisite pair (80 atoms, 4 defect positions): 35 s on 16 vCPUs (Intel Xeon).", "r²SCAN relaxation in a fixed cell, 5 runs (80 atoms, 8 k-points): from 32 s to 46 s (both of those: 5 steps) on 16 vCPUs (AMD EPYC), summing to 3.0 min.", "r²SCAN single point, 10 runs (80 atoms): from 28 s to 50 s (both of those: 8 k-points, spin-polarised) on 16 vCPUs (AMD EPYC), summing to 6.9 min.", "r²SCAN single point, 2 runs (20 atoms): 12 s (32 k-points) and 19 s (96 k-points) on 4 vCPUs (AMD EPYC).", "Together these used 2.8 vCPU-hours.", "Its runs, timed or not, include those on the perfect crystal."]}}